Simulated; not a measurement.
{"formula": "Mg2PtSi", "space_group": "P6_3/mmc", "property": "phonon-limited electrical resistivity", "method": {"name": "Harmonic phonons and their coupling to the electrons by linear response in r²SCAN, without spin–orbit coupling, and then the Boltzmann equation, whose result our own script scales to the converged plasma energy", "program": "dft", "known_error": "In our tests it gave 0.35 to 1.6 times the measured resistivities of 37 compounds, and typically 0.85 times."}, "notes": ["The mesh of phonons stands for a supercell 13 Å wide. The electrons' smearing of 0.4 eV, with which the phonons were calculated, can hide a weak charge-density wave. For the sums over the Fermi surface, the phonons and their coupling were interpolated onto a much denser mesh.", "The resistivity that is given without an axis is the inverse of the conductivity's mean over directions, the mean free path is a mean too, and the plasma energy a root mean square.", "Spin–orbit coupling is left out, which may matter with Pt.", "In our tests on 20 superconductors, λ in r²SCAN was typically 1.5 times the value inferred from experiment."], "caution": "Some of these results are doubtful; see the notes after them.", "structure": {"cell": {"a": 4.274, "c": 8.521}, "sites": [["Mg", "4f", "1/3", "2/3", 0.5848], ["Pt", "2c", "1/3", "2/3", 0.25], ["Si", "2b", 0, 0, 0.25]], "relaxed_in": "r²SCAN", "starting_structure": "a measured one from the Crystallography Open Database"}, "values": {"resistivity_300K_microohm_cm": 13, "resistivity_by_axis_300K_microohm_cm": {"a": 9.0, "c": 74}, "resistivity_rise_300K_percent_per_K": 0.38, "resistivity_77K_microohm_cm": 1.9, "resistivity_of_8nm_wire_along_best_of_three_axes_300K_microohm_cm": 22, "current_weighted_mean_free_path_300K_nm": 16, "drude_lifetime_300K_fs": 18, "electronic_thermal_conductivity_by_wiedemann_franz_300K_W_per_m_K": 58, "plasma_energy_eV": 4.6, "plasma_energy_by_axis_eV": {"a": 5.4, "c": 2.4}, "root_mean_square_fermi_speed_1e6_m_per_s": 0.83, "states_of_both_spins_at_fermi_level_per_eV_per_atom": 0.2, "electron_phonon_coupling_lambda": 0.29, "transport_electron_phonon_coupling": 0.25, "phonon_energy_below_which_half_of_the_transport_coupling_lies_meV": 16, "phonon_energy_below_which_half_of_the_resistivity_at_77K_lies_meV": 12}, "ground_state": {"method": "r²SCAN", "program": "dft", "energy_above_hull_meV_per_atom": 0, "magnetic_order": "none"}, "notes_on_the_results": {"notes": ["In μΩ cm, the resistivity is 1207 times the transport coupling, λ_tr, over the square of the plasma energy in eV, times 0.94 for how fully 300 K excites the phonons, and times 0.95 for the rest: the current favours the states that scatter least, and the bands change within kT of the Fermi level. The rise with temperature and the value at 77 K are by Ziman's formula, which at 77 K lay 10 to 80% above the full Boltzmann equation in our tests.", "The wire is a square one along a, the best of three directions at right angles, whose walls scatter every electron diffusely. Wires in other directions may differ: in our two tests on cubic metals, they gave up to 7% more in NiAl, and about twice as much in ReO₃.", "The mean free path isn't scaled to the converged plasma energy, and its convergence with the mesh for the Fermi surface wasn't checked. With an eighth of the points on the mesh for the Fermi surface, the resistivity comes out 6% higher, and changes by up to 6% along single directions, and the wire's differs by 6%. That is usually mostly the coarser mesh's own error, and no error bar. The full mesh's density of states is within 3% of the converged one. The phonons' own mesh wasn't refined. At q = (0.5, 0, 0) and q = (0.5, 0, 0.5) in the reciprocal axes of the cell that is given, where a distortion would double the primitive cell, the phonons are merely interpolated, so an instability there could be missed."]}, "run_times": {"this_property": ["r²SCAN single point, 2 runs (8 atoms): 3 s (81 k-points) and 10 s (864 k-points) on 4 vCPUs (Intel Xeon 6975P-C).", "r²SCAN relaxation (8 atoms, 405 k-points, 3 steps): 5 s on 4 vCPUs (Intel Xeon 6975P-C).", "r²SCAN DFPT electron–phonon coupling with its ground state, Boltzmann resistivity and Eliashberg equations (8 atoms, 486 k-points, 18-point q-mesh, 9,216-point fine k- and q-mesh): 34 min on 60 vCPUs (Intel Xeon).", "Together these used 34 vCPU-hours."]}}